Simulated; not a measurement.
{"formula": "MnCrTe4", "space_group": "P2/m", "property": "plasma frequency and Fermi velocity", "method": {"name": "r²SCAN+rVV10", "program": "The DFT code and BoltzTraP2 26.3.1", "known_error": "In our tests on 28 metals, its plasma frequencies missed the measured ones by 13% in the median and were mostly too high, most of all in the magnets Fe and FeSn, at 1.7 and 2.6 times the measured."}, "notes": ["BoltzTraP2 interpolated the bands from 481 irreducible k-points. The sums over the Fermi surface are at 300 K, without spin–orbit coupling. The plasma frequency is Drude's, unscreened. All electrons are taken to have one mean free path λ, which isn't calculated. Correlations that make electrons heavier are left out.", "These are the figures of the magnetic order that is given, and can change much with that order.", "The remaining notes are on the crystal's structure and ground state.", "r²SCAN+rVV10 can give a metal moments that are too large, or that the real one lacks, and can choose the wrong order."], "caution": "The crystal's structure or ground state is in some doubt; see the notes after the results.", "structure": {"cell": {"a": 5.943, "b": 3.922, "c": 6.769, "beta": 90.23}, "sites": [["Mn", "1a", 0, 0, 0], ["Cr", "1f", 0, 0.5, 0.5], ["Te", "2m", 0.2534, 0, 0.335], ["Te", "2n", 0.2461, 0.5, 0.8354]], "relaxed_in": "r²SCAN+rVV10", "starting_structure": "a calculated one from the Alexandria database"}, "values": {"plasma_frequency_eV": 2.88, "rms_fermi_velocity_1e5_m_per_s": 5.11, "resistivity_times_mean_free_path_1e-16_ohm_m2": 31.3, "lowest_plasma_frequency_eV": 2.05, "highest_plasma_frequency_eV": 3.4, "resistivity_times_mean_free_path_along_best_axis_1e-16_ohm_m2": 22.6, "resistivity_times_mean_free_path_along_worst_axis_1e-16_ohm_m2": 61.9}, "ground_state": {"method": "r²SCAN+rVV10", "program": "dft", "energy_above_hull_meV_per_atom": 0, "magnetic_order": "antiferromagnetic", "kind_of_order_is_decided_in_this_method": false}, "notes_on_the_results": {"notes": ["The plasma frequency is 3.40 eV along b, 3.02 at 7° from the normal to the ab plane and 2.05 at 7° from a, with a root mean square of 2.88. On their own k-mesh, these sums have 0.32 states per eV and atom at the Fermi level.", "The resistivity times λ is 22.6 × 10⁻¹⁶ Ω m² along b, 28.2 at 4° from the normal to the ab plane and 61.9 at 4° from a, with a harmonic mean of 31.3.", "The remaining notes are on the crystal's structure and ground state.", "The magnetic order is undecided, since the lowest states are too close to rank with confidence."]}, "run_times": {"this_property": ["r²SCAN+rVV10 single point with band energies, 5 runs (12 atoms, 270 k-points, spin-polarised): from 34 s (bands at 72 k-points) to 81 s (bands at 481 k-points) on 16 vCPUs (AMD EPYC), summing to 4.3 min.", "BoltzTraP2, band interpolation and Boltzmann transport, 3 runs (12 atoms): from 3 s (12 bands, 72 irreducible k-points) to 5 s (14 bands, 481 irreducible k-points) on 4 vCPUs (Intel Xeon), summing to 12 s.", "Together these used 70 vCPU-minutes."]}}